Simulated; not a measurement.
{"formula": "PtI2", "space_group": "P2_1/c", "property": "one free layer's structure and bands, and the energy to peel it off the crystal", "method": {"name": "r²SCAN+rVV10, with HSE06 for the gap that is marked so", "program": "our DFT code", "known_error": "In our tests its exfoliation energies lay within the wide scatter of measurements for three crystals and 35% under the one measurement for a fourth, the gaps of 11 monolayers were on average a fifth narrower than tunnelling spectra give on a substrate (which itself narrows them), and the ionisation energies of three dichalcogenides were within 0.15 eV of the usual values on a substrate, so that with the narrow gaps their affinities came out 0.4 to 0.6 eV too large, while wide-gap BN's ionisation energy was 1.5 eV too small. Those tests were all without HSE06."}, "notes": ["X lies along the layer's a, and Y along its b.", "The layer's other figures leave out spin–orbit coupling.", "The layer was relaxed with about 14 Å of vacuum between its images, keeping its symmetry, and wasn't tested for distortions or unstable vibrations. Its cell is converged to about 0.3% by its stress, with any steps made between relaxations in fixed cells.", "The space group and the ground state are the bulk crystal's, as are the sizes of the errors in the later notes, though their warnings about the method hold for the layer too.", "The remaining notes are on the crystal's structure and ground state.", "In our tests on compounds of Rh, Ir, Pd, Pt or Au with oxygen or a halogen, the gap in r²SCAN+rVV10 was typically 30 to 50% narrower than HSE06's, which may itself be too wide.", "With spin–orbit coupling a gap in r²SCAN+rVV10 is usually too narrow, so it needn't be nearer the real one than the gap without."], "caution": "Some of these results are doubtful; see the notes after them.", "structure": {"free_layer": {"layer_group_in_its_standard_setting": "p2_1/b11", "cell": {"a": 6.998, "b": 8.623, "gamma": 90.0}, "columns": ["element", "x", "y", "height_Å"], "atoms": [["Pt", 0.0495, 0.3694, -1.527], ["Pt", 0.5495, 0.1306, -1.527], ["Pt", 0.4505, 0.8694, 1.527], ["Pt", 0.9505, 0.6306, 1.527], ["I", 0.3537, 0.3257, -2.998], ["I", 0.8537, 0.1743, -2.998], ["I", 0.23, 0.5786, -0.122], ["I", 0.73, 0.9214, -0.122], ["I", 0.27, 0.0786, 0.122], ["I", 0.77, 0.4214, 0.122], ["I", 0.1463, 0.8257, 2.998], ["I", 0.6463, 0.6743, 2.998]], "relaxed_in": "r²SCAN+rVV10"}, "bulk_crystal": {"cell": {"a": 6.662, "b": 8.663, "c": 6.909, "beta": 103.15}, "sites": [["Pt", "4e", 0.2382, 0.1272, 0.4974], ["I", "4e", 0.0156, 0.5834, 0.7717], ["I", "4e", 0.4616, 0.1687, 0.2349]], "relaxed_in": "r²SCAN+rVV10", "starting_structure": "a calculated one from the Materials Project"}}, "values": {"exfoliation_energy_meV_per_Å2": 23.9, "exfoliation_energy_meV_per_atom": 119, "layer_band_gap_eV": 1.73, "layer_gap_is_direct": null, "layer_least_direct_gap_eV": 1.79, "layer_least_direct_gap_at": "a point 0.4 of the way from Γ to Y", "layer_band_gap_hse06_eV": 2.55, "layer_band_gap_with_spin_orbit_eV": 1.59, "layer_ionisation_energy_eV": 5.78, "layer_electron_affinity_eV": 4.05, "layer_magnetic_order": "none", "layer_thickness_between_outermost_nuclei_Å": 6.0, "layer_strain_when_freed_percent": {"least": -0.5, "greatest": 1.3}, "layer_spacing_in_the_crystal_Å": 6.49, "shortest_contact_between_layers_Å": 3.51}, "ground_state": {"method": "r²SCAN+rVV10", "program": "our DFT code", "energy_above_hull_meV_per_atom": 16, "magnetic_order": "none"}, "notes_on_the_results": {"notes": ["The layer's gap comes out indirect, with its valence top at S and its conduction bottom at a point 0.3 of the way from Γ to Y, but by under 0.1 eV, too little for the method to settle.", "In HSE06, by our DFT code, at the same positions and without spin–orbit coupling, the layer's gap is 2.55 eV, direct or nearly so. The crystal's gap in HSE06 is 1.99 eV.", "In our DFT code's r²SCAN+rVV10, the layer's gap is 1.59 eV with spin–orbit coupling and 1.73 eV without.", "The shortest contact between the crystal's layers is Pt–I, which may be partly a chemical bond, unlike those in the van der Waals crystals of our tests.", "The remaining notes are on the crystal's structure and ground state.", "Only estimates put some other structures of this formula higher, so one may still be lower. They rest partly on a stored DFT result in VASP's r²SCAN, shifted by a fit to the scale of our DFT code's r²SCAN+rVV10, and partly on a structure that a learned potential relaxed, and DFT didn't."]}, "run_times": {"this_property": ["Our DFT code, r²SCAN+rVV10 single point, 6 runs (12 atoms): from 17 s to 23 s (both of those: 60 k-points) on 4 vCPUs (AMD EPYC), summing to 1.9 min.", "Our DFT code, r²SCAN+rVV10 single point (12 atoms, 60 k-points): 11 s on 16 vCPUs (AMD EPYC).", "Our DFT code, r²SCAN+rVV10 relaxation in a fixed cell, 4 runs (12 atoms, 12 k-points, cell with vacuum): from 11 s (4 steps) to 24 s (6 steps) on 16 vCPUs (AMD EPYC), summing to 64 s.", "Our DFT code, r²SCAN+rVV10 single point, 4 runs (12 atoms): from 15 s (60 k-points) to 27 s (12 k-points, cell with vacuum) on 4 vCPUs (AMD EPYC), summing to 80 s.", "Our DFT code, r²SCAN+rVV10 single point with band energies, 8 runs (12 atoms, cell with vacuum): from 12 s (8 k-points, bands at 21 k-points) to 38 s (12 k-points, bands at 61 k-points) on 16 vCPUs (AMD EPYC), summing to 3.2 min.", "Our DFT code, HSE06 single point with band energies, 2 runs (12 atoms, bands at 6 k-points): 27 s (40 k-points) and 35 s (4 k-points, cell with vacuum) on 32 vCPUs (AMD EPYC).", "Our DFT code, r²SCAN+rVV10+SOC single point with band energies, 2 runs (12 atoms, 9 k-points, cell with vacuum): 28 s (with a search for the band edges over many further k-points) and 42 s (bands at 16 k-points) on 16 vCPUs (AMD EPYC).", "Together these used 2.3 vCPU-hours."]}}